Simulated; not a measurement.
{"material": "amorphous SiO₂/largely crystalline HfO₂ with an oxide layer of 50% Dy and 50% Ti", "family": "dipole layers between amorphous silica and largely crystalline hafnia", "design": {"dopant": "Dy", "codopant": "Ti", "share": 50}, "added_cations_1e14_per_cm2": {"Dy": 3.63, "Ti": 3.63}, "method": "Learned potentials made this structure. NEP89 quenched the two films, and PET-MAD relaxed them, and then, with every mass set to 25 u, melted the middle of the stack at 5000 K, held it at 3200 K for 4.5 ps, cooled it to 1400 K in 9 ps and then to 100 K, and relaxed it. r²SCAN in our DFT code at 500 eV (PAW, Γ point, dipole correction) then relaxed it for up to 12 steps, towards 0.12 eV/Å. Atoms tagged 0 stayed where the potentials put them, and those tagged 2 moved as one body. The undoped stacks' and crystalline oxides' values were calculated beforehand in our DFT code, with the same PAW files. A threshold shift is the vacuum step of a blank, which is the same stack with a layer of HfO₂, less this stack's. The learned potential is poor for open 4f shells, so it melted Y in place of Dy, and only the DFT relaxation tells the two apart. There Dy is trivalent, with its 4f electrons held in the core, so their levels are left out of the gap.", "check_against_measurements": "This method missed its check: for six elements, differences between mean shifts were 0.32 V off, where 0.25 was allowed and predicting no change gives 0.44. That supports a large change's direction, and not its size. The other quantities are unchecked. Measured with Dy alone, in other stacks: about −0.25 V from a 1 nm cap, of which an unknown share reached the interface (Van Elshocht et al., Journal of Vacuum Science and Technology B 27, 209, 2009). Measured with Ti alone, in other stacks: about +0.25 V for 1 nm of its oxide (Maeng et al., Applied Physics Letters 96, 082905, 2010).", "limits": "There is no silicon channel, gate metal or fixed charge, and the layer was put at the interface by hand. The potentials have no explicit long-range electrostatics. PET-MAD's energies favour large dipoles more than r²SCAN's do, so it probably exaggerates differences between layers. The slab's free faces can set its gap. The melt's height is fixed by an assumed volume for each oxide, which the added thickness mostly repeats.", "note": "This is one small glass. Its step scatters from glass to glass by 0.6 to 1.2 V, depending on the layer, so only the mean of many is a prediction. A state's shares are as our DFT code divides it among the atoms, and another division would give other shares.", "caution": "Some of these results are doubtful; see the notes after them.", "zero_of_the_shifts": "The blank only adds HfO₂ to HfO₂, which should shift nothing, yet its vacuum step lies 0.26 ± 0.05 V from that of the stack with no layer, for an unknown cause. So the zero of these shifts is unsure by about that much, and those from the blank were mostly more negative than the measured ones. This layer's mean shift is negative from the blank and positive from the stack with no layer, so the calculation doesn't show which way it moves a threshold.", "threshold_shift_of_all_cells_V": {"mean": -0.219, "standard_error": 0.068, "cells": 127, "mean_from_the_stack_with_no_layer": 0.053}, "r2SCAN": {"vacuum_step_hafnia_less_silica_eV": -0.948, "slab_gap_eV": 3.185, "highest_filled_state_shares": {"O": 0.95, "Si": 0.0, "Hf": 0.05, "Ti": 0.0, "Dy": 0.0}, "lowest_empty_state_shares": {"O": 0.23, "Si": 0.01, "Hf": 0.01, "Ti": 0.74, "Dy": 0.01}, "threshold_shift_V": -0.67, "largest_force_left_eV_per_angstrom": 0.073, "dopants": {"Dy": {"effective_coordination_number": 5.03, "oxygen_bond_angstrom": 2.248, "share_of_its_oxygens_on_Si": 0.35, "share_of_its_oxygens_on_Hf": 0.6}, "Ti": {"effective_coordination_number": 4.02, "oxygen_bond_angstrom": 1.84, "share_of_its_oxygens_on_Si": 0.53, "share_of_its_oxygens_on_Hf": 0.47}}, "Si_O_Si_bridges": 40, "oxygens_on_one_Si": 16, "O_O_bonds": 0}, "structure_from_the_learned_potentials": {"cell_angstrom": [10.5, 10.5, 29.0], "elements": "O O O O Si O Si O O O O O Si O O Si Si Si O Si Si O O O Si O Si O O Si O O O Si O O O O O Si Si O O Si O O O O O Si Si O O O O O O Si Si O Si O O O Si Si O O Si O O Si O O Hf Hf O O O O O O O O O Hf Hf O Hf O Hf Hf Hf Hf O O Hf O Hf O O O O O O O O Hf Hf O Hf Hf Hf O O O Hf O O O O O O Hf O Hf O O O O O O Hf Hf O O O Hf O O O O Hf Hf O Ti O Ti O O O Dy O O Ti O O O Ti O Dy Dy O Dy O O", "tags": "1011000011011110101110010000111011011111000100010111010000001110010100101121121211222112121112222122121112122222112222212112111112122121111222121111111111111111111111", "positions_angstrom": [[4.28, 7.644, 10.431], [8.443, 6.073, 7.795], [8.856, 2.57, 12.44], [5.527, 10.141, 12.151], [9.724, 2.888, 8.277], [2.887, 0.908, 7.981], [4.263, 3.494, 6.949], [10.034, 6.24, 5.785], [0.868, 8.915, 10.101], [0.677, 1.598, 12.22], [4.219, 4.968, 6.282], [1.59, 6.85, 11.9], [3.529, 1.803, 9.242], [5.575, 5.473, 9.656], [4.822, 8.042, 13.643], [7.697, 0.242, 5.806], [1.956, 2.517, 11.931], [8.454, 5.959, 6.162], [7.309, 1.094, 11.034], [2.463, 5.46, 11.884], [9.244, 8.776, 13.474], [3.634, 6.554, 8.144], [2.22, 6.694, 5.98], [9.908, 8.256, 12.095], [1.938, 1.7, 6.895], [7.77, 4.581, 5.572], [6.352, 8.117, 6.066], [4.83, 7.526, 5.922], [10.362, 6.593, 10.011], [5.972, 0.314, 10.734], [7.15, 3.541, 10.628], [3.028, 2.708, 6.193], [8.909, 8.858, 9.005], [9.269, 5.761, 9.177], [8.655, 2.882, 7.089], [9.199, 2.12, 9.635], [3.043, 2.23, 15.904], [3.481, 5.613, 13.125], [2.538, 2.114, 10.468], [8.25, 2.377, 10.957], [7.491, 9.409, 8.449], [9.236, 10.458, 5.363], [0.541, 7.594, 7.88], [2.792, 1.427, 14.512], [6.641, 9.567, 5.334], [3.904, 3.24, 8.541], [10.012, 4.357, 8.911], [6.548, 9.56, 9.81], [6.643, 8.289, 7.649], [4.135, 6.277, 9.639], [0.462, 7.639, 11.076], [6.5, 0.567, 14.932], [7.672, 0.173, 7.44], [3.761, 0.127, 14.472], [0.144, 10.117, 7.648], [0.609, 8.67, 5.479], [5.844, 3.1, 6.778], [0.024, 8.908, 8.728], [0.727, 7.261, 6.28], [7.322, 1.73, 5.254], [4.296, 8.913, 17.106], [1.571, 4.106, 12.019], [3.118, 5.299, 10.419], [1.306, 0.767, 5.723], [0.179, 10.134, 6.017], [6.764, 5.079, 10.655], [0.671, 2.4, 7.696], [1.191, 1.035, 14.673], [3.73, 6.478, 6.546], [7.495, 7.1, 5.52], [4.84, 1.066, 9.871], [7.357, 3.101, 6.161], [1.706, 1.101, 17.638], [4.963, 5.444, 19.872], [7.396, 7.099, 23.318], [9.311, 5.075, 18.139], [2.009, 8.877, 19.256], [8.544, 1.85, 23.746], [9.731, 5.616, 16.237], [8.87, 3.601, 21.933], [1.854, 6.646, 17.737], [7.132, 6.072, 18.333], [3.294, 5.346, 23.743], [0.896, 3.597, 21.74], [0.857, 8.849, 23.698], [1.021, 0.162, 19.448], [3.441, 5.671, 18.248], [8.545, 8.848, 23.746], [0.755, 2.331, 16.319], [6.144, 3.602, 21.733], [3.567, 6.829, 14.698], [3.65, 1.816, 17.962], [6.044, 7.232, 19.722], [7.396, 3.599, 23.319], [3.3, 8.853, 23.742], [6.103, 8.851, 23.687], [4.736, 8.852, 22.212], [1.586, 6.672, 14.91], [9.987, 8.85, 22.224], [3.299, 1.85, 23.742], [4.509, 10.299, 17.956], [3.615, 3.599, 21.925], [7.871, 8.268, 16.877], [8.049, 3.518, 18.091], [2.523, 1.746, 19.793], [3.62, 7.1, 21.933], [2.204, 5.461, 19.9], [4.735, 1.851, 22.212], [7.399, 0.098, 23.319], [0.855, 1.851, 23.7], [9.987, 1.85, 22.225], [2.149, 3.598, 23.322], [5.989, 10.438, 19.61], [10.337, 10.037, 17.741], [8.868, 7.103, 21.927], [6.099, 5.35, 23.69], [2.149, 7.099, 23.323], [6.146, 7.098, 21.731], [0.898, 7.102, 21.739], [7.497, 0.323, 18.321], [3.619, 0.102, 21.926], [7.338, 8.748, 19.841], [2.974, 8.595, 16.26], [2.154, 0.099, 23.324], [10.081, 5.264, 20.012], [0.983, 7.198, 19.615], [4.83, 7.589, 18.032], [5.181, 1.754, 19.971], [5.463, 8.763, 15.957], [0.851, 5.354, 23.691], [8.077, 5.906, 10.261], [8.541, 5.352, 23.742], [4.733, 5.349, 22.214], [1.358, 3.445, 19.703], [6.103, 1.852, 23.686], [4.857, 8.838, 20.178], [10.12, 8.977, 20.152], [6.488, 6.975, 16.563], [10.433, 1.875, 20.09], [8.872, 0.099, 21.933], [0.898, 0.098, 21.743], [6.147, 0.099, 21.733], [8.798, 9.043, 18.462], [9.983, 5.353, 22.218], [5.546, 2.527, 17.488], [5.379, 9.941, 14.232], [4.426, 5.919, 16.235], [9.912, 1.48, 13.568], [9.114, 10.393, 13.374], [0.34, 3.662, 17.903], [9.401, 5.505, 13.407], [0.784, 8.233, 16.506], [9.916, 7.259, 18.263], [7.733, 8.027, 13.33], [0.211, 5.425, 14.783], [9.976, 8.324, 14.791], [3.048, 2.213, 13.112], [7.049, 5.796, 15.076], [7.769, 6.134, 13.51], [6.494, 5.716, 12.154], [5.822, 7.978, 11.736], [7.422, 1.723, 16.632], [9.419, 1.965, 15.453], [6.247, 3.616, 19.279], [0.956, 3.842, 14.991], [3.1, 3.735, 18.241]]}, "structure_after_r2SCAN": {"cell_angstrom": [10.5, 10.5, 29.0], "elements": "O O O O Si O Si O O O O O Si O O Si Si Si O Si Si O O O Si O Si O O Si O O O Si O O O O O Si Si O O Si O O O O O Si Si O O O O O O Si Si O Si O O O Si Si O O Si O O Si O O Hf Hf O O O O O O O O O Hf Hf O Hf O Hf Hf Hf Hf O O Hf O Hf O O O O O O O O Hf Hf O Hf Hf Hf O O O Hf O O O O O O Hf O Hf O O O O O O Hf Hf O O O Hf O O O O Hf Hf O Ti O Ti O O O Dy O O Ti O O O Ti O Dy Dy O Dy O O", "tags": "1011000011011110101110010000111011011111000100010111010000001110010100101121121211222112121112222122121112122222112222212112111112122121111222121111111111111111111111", "positions_angstrom": [[4.116, 7.654, 10.438], [8.443, 6.073, 7.795], [8.717, 2.654, 12.368], [5.437, 10.099, 12.09], [9.724, 2.888, 8.277], [2.887, 0.908, 7.981], [4.263, 3.494, 6.949], [10.034, 6.24, 5.785], [0.874, 8.917, 10.091], [0.485, 1.59, 12.063], [4.219, 4.968, 6.282], [1.568, 6.841, 11.86], [3.49, 1.813, 9.233], [5.548, 5.579, 9.626], [4.669, 7.986, 13.524], [7.697, 0.242, 5.806], [1.77, 2.51, 11.817], [8.454, 5.959, 6.162], [7.228, 1.107, 11.003], [2.357, 5.402, 11.818], [9.089, 8.8, 13.362], [3.634, 6.554, 8.144], [2.22, 6.694, 5.98], [9.891, 8.281, 12.063], [1.938, 1.7, 6.895], [7.77, 4.581, 5.572], [6.352, 8.117, 6.066], [4.83, 7.526, 5.922], [10.327, 6.608, 10.001], [5.914, 0.299, 10.705], [7.052, 3.534, 10.471], [3.028, 2.708, 6.193], [8.906, 8.863, 9.007], [9.252, 5.75, 9.181], [8.655, 2.882, 7.089], [9.149, 2.113, 9.603], [2.83, 2.155, 15.773], [3.343, 5.481, 13.086], [2.43, 2.119, 10.39], [8.155, 2.395, 10.881], [7.491, 9.409, 8.449], [9.236, 10.458, 5.363], [0.541, 7.594, 7.88], [2.572, 1.394, 14.374], [6.641, 9.567, 5.334], [3.904, 3.24, 8.541], [10.012, 4.357, 8.911], [6.516, 9.559, 9.785], [6.643, 8.289, 7.649], [4.063, 6.288, 9.646], [0.44, 7.65, 11.059], [6.215, 0.605, 14.803], [7.672, 0.173, 7.44], [3.494, 0.064, 14.266], [0.144, 10.117, 7.648], [0.609, 8.67, 5.479], [5.844, 3.1, 6.778], [0.024, 8.908, 8.728], [0.727, 7.261, 6.28], [7.322, 1.73, 5.254], [4.036, 8.91, 16.936], [1.389, 4.101, 11.881], [3.084, 5.246, 10.388], [1.306, 0.767, 5.723], [0.179, 10.134, 6.017], [6.713, 5.079, 10.6], [0.671, 2.4, 7.696], [0.959, 1.027, 14.51], [3.73, 6.478, 6.546], [7.495, 7.1, 5.52], [4.775, 1.065, 9.877], [7.357, 3.101, 6.161], [1.437, 1.075, 17.485], [4.654, 5.423, 19.666], [7.05, 7.087, 23.116], [9.012, 5.085, 17.931], [1.676, 8.865, 19.013], [8.197, 1.838, 23.544], [9.498, 5.597, 16.044], [8.524, 3.589, 21.731], [1.561, 6.611, 17.566], [6.854, 6.046, 18.157], [2.947, 5.334, 23.541], [0.55, 3.585, 21.538], [0.511, 8.837, 23.496], [0.689, 0.154, 19.264], [3.131, 5.623, 18.086], [8.199, 8.836, 23.544], [0.503, 2.315, 16.179], [5.798, 3.59, 21.531], [3.335, 6.81, 14.552], [3.377, 1.81, 17.85], [5.738, 7.227, 19.528], [7.05, 3.587, 23.117], [2.953, 8.841, 23.54], [5.757, 8.839, 23.485], [4.389, 8.84, 22.011], [1.357, 6.695, 14.769], [9.641, 8.838, 22.022], [2.952, 1.838, 23.54], [4.225, 10.298, 17.775], [3.269, 3.587, 21.723], [7.605, 8.235, 16.664], [7.76, 3.52, 17.892], [2.191, 1.736, 19.648], [3.273, 7.088, 21.731], [1.892, 5.443, 19.734], [4.389, 1.839, 22.01], [7.053, 0.086, 23.117], [0.508, 1.839, 23.499], [9.64, 1.838, 22.023], [1.802, 3.586, 23.121], [5.682, 10.425, 19.422], [10.012, 10.07, 17.552], [8.522, 7.091, 21.726], [5.752, 5.338, 23.488], [1.802, 7.087, 23.121], [5.799, 7.086, 21.529], [0.552, 7.09, 21.537], [7.184, 0.328, 18.133], [3.272, 0.09, 21.724], [7.021, 8.737, 19.619], [2.733, 8.586, 16.079], [1.807, 0.087, 23.122], [9.75, 5.271, 19.811], [0.666, 7.18, 19.423], [4.563, 7.589, 17.846], [4.841, 1.744, 19.758], [5.22, 8.781, 15.811], [0.505, 5.342, 23.489], [8.054, 5.881, 10.258], [8.195, 5.34, 23.54], [4.386, 5.337, 22.013], [1.026, 3.427, 19.518], [5.756, 1.84, 23.484], [4.544, 8.829, 19.978], [9.794, 8.965, 19.95], [6.22, 6.952, 16.397], [10.082, 1.867, 19.88], [8.525, 0.087, 21.731], [0.551, 0.086, 21.541], [5.8, 0.087, 21.531], [8.489, 9.043, 18.244], [9.636, 5.341, 22.016], [5.265, 2.557, 17.346], [5.151, 9.928, 14.114], [4.153, 5.905, 16.086], [9.729, 1.474, 13.442], [8.886, 10.406, 13.199], [0.022, 3.646, 17.723], [9.287, 5.498, 13.255], [0.569, 8.268, 16.395], [9.628, 7.266, 18.055], [7.629, 7.979, 13.183], [0.055, 5.394, 14.648], [9.757, 8.403, 14.722], [2.846, 2.227, 13.011], [6.855, 5.744, 14.976], [7.656, 6.1, 13.445], [6.395, 5.667, 12.102], [5.727, 7.94, 11.674], [7.15, 1.769, 16.484], [9.191, 1.956, 15.294], [5.979, 3.616, 19.12], [0.799, 3.809, 14.865], [2.731, 3.709, 18.042]]}, "notes_on_the_results": {"known_limit": "Where our DFT code holds a lanthanide's 4f shell in the core, it uses pslibrary's PAW files with an added f projector. That projector was set by agreement with VASP, so a repeat in VASP isn't wholly independent. "}, "run_times": ["melt and quench of 2 cells with the learned potential PET-MAD, 64 runs (166 atoms): 2,446 to 5,198 s each on 4 vCPUs (AMD EPYC, Intel Xeon).", "r²SCAN relaxation in our DFT code, 127 runs (166 atoms): 114 to 1,018 s each on 16 vCPUs (AMD EPYC, Intel Xeon).", "HSE06 single point in our DFT code, 4 runs (166 atoms): 541 to 1,932 s each on 16 vCPUs (AMD EPYC, Intel Xeon)."]}